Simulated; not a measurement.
{"material": "Nb on AlSb(110)", "family": "semiconductors under one contact", "design": {"semiconductor": "AlSb", "face": "(110)", "contact": "Nb"}, "name": "Nb on AlSb(110)", "semiconductor": "AlSb", "semiconductor_face": "(110)", "contact": "Nb", "contact_structure": "bcc", "contact_space_group": "Im-3m", "spin": "none, so any magnetic order is left out", "terminating_element": null, "segregated_element": null, "method": "Periodic cells of alternating semiconductor and contact, each with two interfaces and its own orientation of the contact, which takes the strain. The learned potential PET-MAD chose each cell's endings and arrangement. Our DFT code then relaxed all but the semiconductor's middle in r²SCAN (PAW, 480 eV). A barrier joins r²SCAN's Fermi level to the bulk's HSE06 band edges through the electrostatic potential in that middle, with spin–orbit coupling in the valence edge. It and the interface energy are means of the cell's two interfaces. The interface energy is against the bulk semiconductor and the strained contact, whose strain energy is the learned potential's, at the chemical potentials given, which are in the middle of any range that is left free, and against the pure element for any added atoms. That with no reservoir has each cell at the potentials that favour it least, of those that the two crystals allow. A relaxation has settled once its forces are under 0.12 eV/Å and the next step promises under 0.03 eV, or once they are under 0.35 eV/Å and two steps have gained under 0.03 eV.", "check_against_measurements": {"summary": "The calculated electron barriers were compared with 84 published values, for cleanly laid metals and a few silicides on 16 semiconductors, and their difference between two semiconductors under one contact was 0.42 eV off (root mean square), or 0.38 eV without two partly finished cases. Diamond, SiC, GaN and ZnO were then set aside, as their barriers had been 0.6 to 1.2 eV off in separate checks of changing the contact, and on the other eleven it was 0.30 eV off, against 0.58 eV for predicting none, with barriers that were 0.16 eV too low on average, and nearly 0.4 eV on ZnS, ZnTe and CdTe. The difference between two contacts on one III–V crystal was worse than predicting none, and so was that between two nitrides or other such compounds on Si or Ge. On Ge, counting a later comparison, six of the seven contacts that were calculated under 0.35 eV measure 0.49 to 0.60. The ordered alloys, InAs, GaSb, AlSb, AlP, BP, BAs, BeTe, CdSe, the polar faces of CdS, compound contacts on any of these but Si and Ge, hole barriers, interface energies and the effect of changing the face are unchecked.", "properties": {"electron barrier": {"bar": "missed, with an error in a change of 0.42 eV, against a bar of 0.40 and 1.50 for predicting no change, once two partly finished cases are counted", "least_change_taken_as_resolved": "0.45 eV"}}, "failed": {"a barrier's change between two contacts on one III–V crystal": "an error in a change of 0.22 eV, against a bar of 0.40 and 0.17 for predicting no change", "a barrier's change between two nitrides or other such compounds on Si or Ge": "an error in a change of 0.36 eV, against a bar of 0.40 and 0.26 for predicting no change"}}, "notes": ["every interface is clean and at 0 K; the search lets the outer 3 to 4 Å of each crystal mix, which for a reactive metal can take up most or all of the contact, as that may be only 11 Å thick", "the search is short and can miss the lowest arrangement, and the barriers have no image lowering or band bending", "the k-mesh is shifted to leave out the zone's centre, so states at a band's very edge aren't sampled; a negative barrier means that the Fermi level lies in the band, and its size is rough", "VASP supplied the band edges' small steps from the k-mesh to the true extrema, and the spin–orbit shift"], "caution": "Some of these results are doubtful; see the notes after them.", "electron_barrier_eV": 0.75, "hole_barrier_eV": 0.83, "hse06_band_gap_eV": 1.57, "interface_energy_J_per_m2": 0.65, "interface_energy_with_no_reservoir_J_per_m2": 0.68, "values_are": "means over the cells", "cells_without_a_result": 0, "barrier_standard_error_eV": 0.08, "barrier_standard_error_is": "from these cells' scatter", "chemical_potentials_against_the_elements_eV": {"Al": -0.27, "Sb": -0.27, "Nb": 0.0}, "cells": [{"contact_face": "(211)", "contact_strains_percent": [3.2, -2.0], "area_angstrom2": 108.0, "formula": "Al48Nb80Sb48", "electron_barrier_eV": 0.82, "hole_barrier_eV": 0.75, "interface_energy_J_per_m2": 0.73, "rough_electron_barriers_at_the_semiconductors_upper_and_lower_faces_from_the_field_in_its_middle_eV": [0.94, 0.7], "depth_of_the_deepest_atom_whose_bonding_differs_from_the_bulks_angstrom": 4.2, "k_mesh": [4, 2, 1], "largest_force_eV_per_angstrom": 0.061, "relaxation_settled": true, "thickest_mixed_layer_angstrom": 1.5, "contact_atoms": 80, "contact_atoms_over_3.6_angstrom_from_the_semiconductors": 46, "structure_from_the_learned_potential": {"lattice_angstrom": [[4.37, 6.18, 0.0], [-13.11, 6.18, 0.0], [-2.61, -1.301, 38.095]], "species": ["Nb", "Nb", "Nb", "Nb", "Nb", "Nb", "Nb", "Nb", "Nb", "Nb", "Nb", "Nb", "Nb", "Nb", "Nb", "Nb", "Sb", "Nb", "Nb", "Nb", "Nb", "Nb", "Nb", "Nb", "Al", "Al", "Al", "Al", "Sb", "Sb", "Sb", "Nb", "Al", "Al", "Sb", "Sb", "Al", "Sb", "Al", "Sb", "Sb", "Al", "Sb", "Sb", "Sb", "Al", "Al", "Al", "Al", "Al", "Al", "Al", "Sb", "Sb", "Sb", "Sb", "Al", "Al", "Al", "Al", "Sb", "Sb", "Sb", "Sb", "Al", "Al", "Al", "Al", "Sb", "Sb", "Sb", "Sb", "Al", "Al", "Al", "Al", "Sb", "Sb", "Sb", "Sb", "Al", "Al", "Al", "Al", "Sb", "Sb", "Sb", "Sb", "Al", "Al", "Al", "Al", "Sb", "Sb", "Sb", "Sb", "Al", "Sb", "Sb", "Al", "Sb", "Al", "Sb", "Al", "Sb", "Al", "Sb", "Sb", "Al", "Sb", "Al", "Sb", "Sb", "Sb", "Sb", "Al", "Al", "Al", "Al", "Al", "Nb", "Nb", "Nb", "Nb", "Nb", "Nb", "Nb", "Nb", "Nb", "Nb", "Nb", "Nb", "Nb", "Nb", "Nb", "Nb", "Nb", "Nb", "Nb", "Nb", "Nb", "Nb", "Nb", "Nb", "Nb", "Nb", "Nb", "Nb", "Nb", "Nb", "Nb", "Nb", "Nb", "Nb", "Nb", "Nb", "Nb", "Nb", "Nb", "Nb", "Nb", "Nb", "Nb", "Nb", "Nb", "Nb", "Nb", "Nb", "Nb", "Nb", "Nb", "Nb", "Nb", "Nb", "Nb", "Nb"], "cartesian_positions_angstrom": [[-7.53, 5.188, -15.782], [0.756, 7.503, -15.706], [-0.847, 2.129, -15.665], [-2.046, 6.722, -15.64], [-5.818, 10.672, -15.644], [-4.781, 5.936, -15.651], [1.867, 2.911, -15.63], [-8.533, 9.861, -15.612], [-6.209, 8.115, -14.464], [0.411, 4.881, -14.431], [3.188, 5.719, -14.394], [-2.41, 4.118, -14.368], [-11.631, 6.506, -14.34], [-5.142, 3.315, -14.316], [-3.517, 8.754, -14.347], [-8.877, 7.272, -14.189], [-6.528, 5.59, -13.156], [-0.918, 6.924, -13.11], [-2.456, 1.605, -12.941], [0.212, 2.434, -12.875], [-9.151, 4.658, -12.824], [-7.485, 10.104, -12.793], [-3.77, 6.056, -12.8], [-10.189, 9.474, -12.77], [-5.34, 8.226, -12.004], [-1.579, 4.479, -11.9], [3.984, 6.114, -11.861], [-4.09, 3.279, -11.813], [1.186, 5.352, -11.778], [-10.718, 6.787, -11.718], [-2.634, 8.512, -11.671], [-7.978, 7.591, -11.602], [-1.864, 2.156, -10.358], [1.775, 2.803, -10.052], [-4.281, 5.203, -9.989], [-8.878, 10.336, -9.977], [-6.323, 9.388, -9.906], [-8.604, 4.976, -9.785], [-6.378, 3.614, -9.451], [-0.37, 4.325, -9.419], [-2.182, 1.429, -7.762], [-8.766, 12.203, -7.715], [-6.513, 7.83, -7.678], [-11.028, 7.686, -7.681], [-2.122, 7.834, -7.643], [-0.053, 6.209, -7.567], [-4.316, 6.312, -7.564], [-8.753, 6.342, -7.537], [-6.555, 9.27, -5.463], [-6.555, 3.09, -5.463], [-10.925, 9.27, -5.463], [-2.185, 3.09, -5.463], [-8.74, 4.635, -5.463], [-4.37, 4.635, -5.463], [-8.74, 10.816, -5.463], [0.0, 4.635, -5.463], [-8.74, 6.18, -3.278], [-4.37, 6.18, -3.278], [0.0, 0.0, -3.278], [0.0, 6.18, -3.278], [-6.555, 7.725, -3.278], [-2.185, 7.725, -3.278], [-10.925, 7.725, -3.278], [-2.185, 1.545, -3.278], [-6.555, 9.27, -1.092], [-6.555, 3.09, -1.092], [-10.925, 9.27, -1.092], [-2.185, 3.09, -1.092], [-8.74, 4.635, -1.092], [-4.37, 4.635, -1.092], [-8.74, 10.816, -1.092], [0.0, 4.635, -1.092], [-8.74, 6.18, 1.092], [-4.37, 6.18, 1.092], [0.0, 0.0, 1.092], [0.0, 6.18, 1.092], [-6.555, 7.725, 1.092], [-2.185, 7.725, 1.092], [-10.925, 7.725, 1.092], [-2.185, 1.545, 1.092], [-6.555, 9.27, 3.278], [-6.555, 3.09, 3.278], [2.185, 3.09, 3.278], [-2.185, 3.09, 3.278], [-8.74, 4.635, 3.278], [-4.37, 4.635, 3.278], [-8.74, 10.816, 3.278], [0.0, 4.635, 3.278], [-8.74, 6.18, 5.463], [-4.37, 6.18, 5.463], [0.0, 0.0, 5.463], [0.0, 6.18, 5.463], [-6.555, 7.725, 5.463], [-2.185, 7.725, 5.463], [-10.925, 7.725, 5.463], [-2.185, 1.545, 5.463], [-6.587, 9.456, 7.51], [-4.353, 4.623, 7.604], [0.046, 4.628, 7.631], [-6.588, 3.158, 7.632], [-8.884, 10.731, 7.646], [-11.006, 9.131, 7.68], [-8.734, 4.76, 7.712], [-2.241, 2.979, 7.804], [1.303, 6.779, 9.324], [-4.328, 6.455, 9.532], [-6.501, 8.037, 9.767], [-11.415, 7.178, 9.807], [-8.723, 6.454, 9.883], [-2.15, 7.969, 10.029], [3.711, 5.677, 10.077], [-1.762, 3.718, 10.515], [-9.456, 9.347, 11.594], [-5.344, 5.182, 11.648], [-8.392, 4.459, 11.669], [-0.035, 6.88, 11.8], [-6.752, 10.016, 11.74], [0.805, 2.446, 11.867], [-2.705, 6.01, 11.934], [-1.777, 1.449, 11.994], [-9.971, 6.661, 12.643], [-8.288, 12.107, 12.709], [-7.203, 7.348, 12.723], [-4.464, 8.074, 12.742], [-1.759, 8.871, 12.812], [2.062, 5.085, 12.9], [-0.637, 4.376, 13.03], [-3.369, 3.482, 13.053], [-5.777, 10.241, 14.197], [-8.459, 9.5, 14.226], [-7.441, 4.857, 14.26], [-11.179, 8.743, 14.285], [0.788, 7.185, 14.36], [-4.715, 5.63, 14.345], [-1.983, 6.434, 14.41], [-0.806, 1.777, 14.419], [-8.873, 6.884, 15.491], [-11.568, 6.114, 15.492], [-6.171, 7.638, 15.512], [-3.463, 8.441, 15.55], [3.191, 5.343, 15.555], [-5.09, 3.029, 15.651], [0.443, 4.603, 15.669], [-2.335, 3.807, 15.718], [-1.026, 6.636, 17.066], [-3.78, 5.852, 17.052], [1.732, 7.382, 17.038], [-7.548, 9.697, 16.931], [-6.513, 5.067, 16.995], [-10.259, 8.922, 16.944], [-4.854, 10.472, 16.923], [0.121, 1.964, 17.006], [-1.364, 4.002, 18.366], [-4.131, 3.229, 18.384], [1.395, 4.777, 18.34], [-7.937, 7.086, 18.301], [-2.506, 8.641, 18.357], [-10.649, 6.314, 18.298], [-5.224, 7.86, 18.322], [-8.992, 11.724, 18.315], [-1.701, 1.38, 19.696], [-0.087, 6.796, 19.713], [1.024, 2.152, 19.684], [-8.312, 4.47, 19.686], [-2.852, 6.02, 19.716], [-6.674, 9.885, 19.62], [-5.592, 5.237, 19.722], [-9.375, 9.117, 19.669], [2.324, 4.97, 21.024], [-0.42, 4.182, 21.022], [-8.076, 11.922, 21.101], [-4.305, 8.026, 21.065], [-3.19, 3.397, 21.024], [-7.036, 7.274, 21.026], [-1.585, 8.804, 21.069], [-9.755, 6.516, 21.023]]}, "structure_relaxed_in_r2scan": {"lattice_angstrom": [[4.37, 6.18, 0.0], [-13.11, 6.18, 0.0], [-2.621, -1.48, 38.029]], "species": ["Nb", "Nb", "Nb", "Nb", "Nb", "Nb", "Nb", "Nb", "Nb", "Nb", "Nb", "Nb", "Nb", "Nb", "Nb", "Nb", "Sb", "Nb", "Nb", "Nb", "Nb", "Nb", "Nb", "Nb", "Al", "Al", "Al", "Al", "Sb", "Sb", "Sb", "Nb", "Al", "Al", "Sb", "Sb", "Al", "Sb", "Al", "Sb", "Sb", "Al", "Sb", "Sb", "Sb", "Al", "Al", "Al", "Al", "Al", "Al", "Al", "Sb", "Sb", "Sb", "Sb", "Al", "Al", "Al", "Al", "Sb", "Sb", "Sb", "Sb", "Al", "Al", "Al", "Al", "Sb", "Sb", "Sb", "Sb", "Al", "Al", "Al", "Al", "Sb", "Sb", "Sb", "Sb", "Al", "Al", "Al", "Al", "Sb", "Sb", "Sb", "Sb", "Al", "Al", "Al", "Al", "Sb", "Sb", "Sb", "Sb", "Al", "Sb", "Sb", "Al", "Sb", "Al", "Sb", "Al", "Sb", "Al", "Sb", "Sb", "Al", "Sb", "Al", "Sb", "Sb", "Sb", "Sb", "Al", "Al", "Al", "Al", "Al", "Nb", "Nb", "Nb", "Nb", "Nb", "Nb", "Nb", "Nb", "Nb", "Nb", "Nb", "Nb", "Nb", "Nb", "Nb", "Nb", "Nb", "Nb", "Nb", "Nb", "Nb", "Nb", "Nb", "Nb", "Nb", "Nb", "Nb", "Nb", "Nb", "Nb", "Nb", "Nb", "Nb", "Nb", "Nb", "Nb", "Nb", "Nb", "Nb", "Nb", "Nb", "Nb", "Nb", "Nb", "Nb", "Nb", "Nb", "Nb", "Nb", "Nb", "Nb", "Nb", "Nb", "Nb", "Nb", "Nb"], "cartesian_positions_angstrom": [[-7.528, 5.211, -15.803], [0.787, 7.555, -15.723], [-0.823, 2.192, -15.659], [-2.011, 6.766, -15.655], [-5.816, 10.702, -15.668], [-4.771, 5.967, -15.626], [1.879, 2.98, -15.636], [-8.527, 9.907, -15.613], [-6.173, 8.131, -14.45], [0.453, 4.893, -14.408], [3.195, 5.74, -14.375], [-2.362, 4.158, -14.361], [-11.634, 6.51, -14.338], [-5.098, 3.342, -14.351], [-3.486, 8.775, -14.366], [-8.867, 7.292, -14.227], [-6.53, 5.596, -13.177], [-0.841, 7.007, -13.152], [-2.411, 1.653, -12.938], [0.252, 2.448, -12.835], [-9.141, 4.691, -12.899], [-7.47, 10.154, -12.82], [-3.778, 6.086, -12.822], [-10.146, 9.47, -12.781], [-5.311, 8.274, -11.968], [-1.504, 4.543, -11.908], [4.019, 6.133, -11.845], [-4.016, 3.352, -11.825], [1.26, 5.392, -11.763], [-10.702, 6.784, -11.7], [-2.626, 8.498, -11.689], [-7.957, 7.65, -11.676], [-1.884, 2.19, -10.35], [1.767, 2.827, -10.073], [-4.455, 5.23, -10.018], [-8.872, 10.348, -9.963], [-6.395, 9.213, -9.807], [-8.758, 4.87, -9.788], [-6.483, 3.604, -9.455], [-0.397, 4.322, -9.417], [-2.186, 1.425, -7.766], [-8.768, 12.197, -7.731], [-6.53, 7.726, -7.583], [-11.036, 7.703, -7.694], [-2.126, 7.831, -7.64], [-0.052, 6.206, -7.573], [-4.287, 6.267, -7.587], [-8.793, 6.294, -7.576], [-6.555, 9.27, -5.463], [-6.555, 3.09, -5.463], [-10.925, 9.27, -5.463], [-2.185, 3.09, -5.463], [-8.74, 4.635, -5.463], [-4.37, 4.635, -5.463], [-8.74, 10.816, -5.463], [0.0, 4.635, -5.463], [-8.74, 6.18, -3.278], [-4.37, 6.18, -3.278], [0.0, 0.0, -3.278], [0.0, 6.18, -3.278], [-6.555, 7.725, -3.278], [-2.185, 7.725, -3.278], [-10.925, 7.725, -3.278], [-2.185, 1.545, -3.278], [-6.555, 9.27, -1.092], [-6.555, 3.09, -1.092], [-10.925, 9.27, -1.092], [-2.185, 3.09, -1.092], [-8.74, 4.635, -1.092], [-4.37, 4.635, -1.092], [-8.74, 10.816, -1.092], [0.0, 4.635, -1.092], [-8.74, 6.18, 1.092], [-4.37, 6.18, 1.092], [0.0, 0.0, 1.092], [0.0, 6.18, 1.092], [-6.555, 7.725, 1.092], [-2.185, 7.725, 1.092], [-10.925, 7.725, 1.092], [-2.185, 1.545, 1.092], [-6.555, 9.27, 3.278], [-6.555, 3.09, 3.278], [2.185, 3.09, 3.278], [-2.185, 3.09, 3.278], [-8.74, 4.635, 3.278], [-4.37, 4.635, 3.278], [-8.74, 10.816, 3.278], [0.0, 4.635, 3.278], [-8.74, 6.18, 5.463], [-4.37, 6.18, 5.463], [0.0, 0.0, 5.463], [0.0, 6.18, 5.463], [-6.555, 7.725, 5.463], [-2.185, 7.725, 5.463], [-10.925, 7.725, 5.463], [-2.185, 1.545, 5.463], [-6.581, 9.457, 7.526], [-4.32, 4.642, 7.604], [0.025, 4.624, 7.64], [-6.556, 3.181, 7.637], [-8.879, 10.736, 7.642], [-11.015, 9.144, 7.688], [-8.72, 4.771, 7.708], [-2.22, 2.967, 7.827], [1.362, 6.816, 9.346], [-4.304, 6.471, 9.546], [-6.498, 8.044, 9.778], [-11.373, 7.168, 9.788], [-8.716, 6.478, 9.868], [-2.152, 8.022, 10.04], [3.763, 5.695, 10.068], [-1.793, 3.762, 10.514], [-9.458, 9.385, 11.565], [-5.364, 5.231, 11.659], [-8.436, 4.482, 11.701], [-0.062, 6.903, 11.762], [-6.769, 10.034, 11.752], [0.791, 2.484, 11.807], [-2.701, 6.018, 11.91], [-1.79, 1.478, 11.962], [-9.975, 6.702, 12.67], [-8.287, 12.133, 12.72], [-7.189, 7.373, 12.724], [-4.46, 8.088, 12.806], [-1.768, 8.9, 12.832], [2.067, 5.118, 12.9], [-0.611, 4.41, 13.037], [-3.388, 3.494, 13.056], [-5.789, 10.274, 14.216], [-8.461, 9.53, 14.223], [-7.459, 4.893, 14.294], [-11.186, 8.778, 14.252], [0.77, 7.21, 14.331], [-4.74, 5.654, 14.363], [-2.006, 6.458, 14.396], [-0.785, 1.815, 14.39], [-8.886, 6.916, 15.524], [-11.563, 6.147, 15.495], [-6.193, 7.658, 15.532], [-3.46, 8.441, 15.572], [3.195, 5.368, 15.572], [-5.095, 3.037, 15.655], [0.44, 4.626, 15.642], [-2.346, 3.808, 15.708], [-1.035, 6.623, 17.051], [-3.805, 5.838, 17.048], [1.734, 7.377, 17.014], [-7.562, 9.703, 16.934], [-6.533, 5.064, 16.997], [-10.265, 8.929, 16.936], [-4.863, 10.475, 16.936], [0.117, 1.972, 16.975], [-1.362, 3.98, 18.309], [-4.136, 3.195, 18.358], [1.391, 4.775, 18.285], [-7.95, 7.06, 18.283], [-2.516, 8.606, 18.321], [-10.662, 6.299, 18.268], [-5.233, 7.826, 18.308], [-9.002, 11.716, 18.276], [-1.679, 1.348, 19.648], [-0.078, 6.753, 19.674], [1.023, 2.116, 19.644], [-8.306, 4.403, 19.665], [-2.861, 5.966, 19.664], [-6.673, 9.828, 19.592], [-5.609, 5.178, 19.7], [-9.382, 9.081, 19.63], [2.314, 4.9, 20.978], [-0.407, 4.113, 20.969], [-8.087, 11.828, 21.039], [-4.304, 7.909, 20.999], [-3.167, 3.319, 20.972], [-7.041, 7.164, 20.982], [-1.563, 8.719, 21.011], [-9.764, 6.423, 20.974]]}}, {"contact_face": "(110)", "contact_strains_percent": [6.9, -6.4], "area_angstrom2": 54.0, "formula": "Al27Nb45Sb26", "electron_barrier_eV": 0.58, "hole_barrier_eV": 0.99, "interface_energy_J_per_m2": 0.71, "rough_electron_barriers_at_the_semiconductors_upper_and_lower_faces_from_the_field_in_its_middle_eV": [0.68, 0.48], "k_mesh": [4, 4, 1], "largest_force_eV_per_angstrom": 0.063, "relaxation_settled": true, "thickest_mixed_layer_angstrom": 0.4, "contact_atoms": 45, "contact_atoms_over_3.6_angstrom_from_the_semiconductors": 28, "structure_from_the_learned_potential": {"lattice_angstrom": [[4.37, 6.18, 0.0], [-4.37, 6.18, 0.0], [0.082, -4.699, 42.774]], "species": ["Nb", "Nb", "Nb", "Nb", "Nb", "Nb", "Nb", "Nb", "Nb", "Nb", "Nb", "Nb", "Nb", "Nb", "Al", "Al", "Nb", "Sb", "Nb", "Sb", "Al", "Sb", "Sb", "Al", "Sb", "Al", "Sb", "Al", "Sb", "Al", "Sb", "Al", "Al", "Al", "Sb", "Sb", "Al", "Al", "Sb", "Sb", "Al", "Al", "Sb", "Sb", "Al", "Al", "Sb", "Sb", "Al", "Al", "Sb", "Sb", "Al", "Al", "Sb", "Sb", "Al", "Sb", "Al", "Sb", "Al", "Sb", "Al", "Sb", "Sb", "Nb", "Sb", "Al", "Al", "Al", "Nb", "Nb", "Nb", "Nb", "Nb", "Nb", "Nb", "Nb", "Nb", "Nb", "Nb", "Nb", "Nb", "Nb", "Nb", "Nb", "Nb", "Nb", "Nb", "Nb", "Nb", "Nb", "Nb", "Nb", "Nb", "Nb", "Nb", "Nb"], "cartesian_positions_angstrom": [[1.806, 9.211, -18.966], [-1.906, 5.678, -18.955], [-0.11, 1.259, -18.955], [-1.313, 8.328, -18.95], [0.56, 3.918, -18.898], [-0.714, 10.984, -18.892], [1.188, 6.549, -18.837], [-2.893, 7.838, -16.701], [0.244, 8.808, -16.703], [-3.475, 5.273, -16.611], [-1.024, 3.491, -16.608], [2.754, 6.994, -16.486], [2.06, 4.3, -16.435], [-0.378, 6.158, -16.44], [-1.291, 8.212, -14.582], [1.818, 8.877, -14.498], [0.183, 1.546, -14.281], [-0.573, 10.965, -14.245], [-2.202, 5.705, -14.211], [0.292, 4.399, -14.153], [-0.045, 6.133, -12.098], [2.164, 7.743, -12.072], [-2.188, 7.846, -12.009], [0.007, 12.326, -11.949], [-0.012, 4.66, -9.858], [2.218, 9.251, -9.847], [0.027, 10.791, -9.795], [2.167, 3.149, -9.741], [2.182, 7.725, -7.666], [0.01, 6.167, -7.639], [-2.175, 7.706, -7.643], [4.365, 6.191, -7.617], [-2.185, 9.27, -5.463], [-2.185, 3.09, -5.463], [0.0, 10.816, -5.463], [0.0, 4.635, -5.463], [0.0, 0.0, -3.278], [0.0, 6.18, -3.278], [-2.185, 7.725, -3.278], [2.185, 7.725, -3.278], [-2.185, 9.27, -1.092], [-2.185, 3.09, -1.092], [0.0, 10.816, -1.092], [0.0, 4.635, -1.092], [0.0, 0.0, 1.092], [0.0, 6.18, 1.092], [-2.185, 7.725, 1.092], [2.185, 7.725, 1.092], [2.185, 3.09, 3.278], [-2.185, 3.09, 3.278], [0.0, 10.816, 3.278], [0.0, 4.635, 3.278], [0.0, 0.0, 5.463], [0.0, 6.18, 5.463], [-2.185, 7.725, 5.463], [2.185, 7.725, 5.463], [2.198, 3.151, 7.584], [-0.033, 4.574, 7.604], [2.131, 9.25, 7.649], [0.002, 10.869, 7.694], [0.05, 6.148, 9.713], [-2.034, 7.792, 9.8], [0.036, 0.078, 9.885], [2.167, 7.784, 9.889], [0.033, 4.648, 11.942], [-2.52, 5.949, 12.063], [-0.773, 11.019, 12.111], [1.61, 9.118, 12.215], [-0.096, 1.806, 12.354], [-1.518, 8.385, 12.434], [1.827, 4.465, 14.284], [-0.613, 6.327, 14.299], [-1.219, 3.631, 14.376], [2.479, 7.171, 14.395], [-3.728, 5.436, 14.494], [0.067, 8.967, 14.514], [-3.066, 7.975, 14.633], [0.954, 6.713, 16.713], [0.327, 4.075, 16.74], [3.424, 4.97, 16.752], [1.59, 9.378, 16.794], [-0.341, 1.426, 16.816], [-2.129, 5.845, 16.816], [-1.519, 8.498, 16.82], [1.879, 4.514, 19.114], [2.506, 7.16, 19.12], [-1.234, 3.633, 19.122], [-0.6, 6.283, 19.121], [0.007, 8.937, 19.14], [-3.734, 5.401, 19.147], [1.262, 1.863, 19.162], [3.446, 4.957, 21.492], [-0.289, 1.424, 21.515], [0.33, 4.077, 21.477], [0.94, 6.723, 21.482], [1.581, 9.366, 21.486], [-2.179, 5.835, 21.515], [-1.552, 8.478, 21.518]]}, "structure_relaxed_in_r2scan": {"lattice_angstrom": [[4.37, 6.18, 0.0], [-4.37, 6.18, 0.0], [0.098, -4.678, 42.652]], "species": ["Nb", "Nb", "Nb", "Nb", "Nb", "Nb", "Nb", "Nb", "Nb", "Nb", "Nb", "Nb", "Nb", "Nb", "Al", "Al", "Nb", "Sb", "Nb", "Sb", "Al", "Sb", "Sb", "Al", "Sb", "Al", "Sb", "Al", "Sb", "Al", "Sb", "Al", "Al", "Al", "Sb", "Sb", "Al", "Al", "Sb", "Sb", "Al", "Al", "Sb", "Sb", "Al", "Al", "Sb", "Sb", "Al", "Al", "Sb", "Sb", "Al", "Al", "Sb", "Sb", "Al", "Sb", "Al", "Sb", "Al", "Sb", "Al", "Sb", "Sb", "Nb", "Sb", "Al", "Al", "Al", "Nb", "Nb", "Nb", "Nb", "Nb", "Nb", "Nb", "Nb", "Nb", "Nb", "Nb", "Nb", "Nb", "Nb", "Nb", "Nb", "Nb", "Nb", "Nb", "Nb", "Nb", "Nb", "Nb", "Nb", "Nb", "Nb", "Nb", "Nb"], "cartesian_positions_angstrom": [[1.805, 9.19, -18.947], [-1.915, 5.643, -18.928], [-0.127, 1.245, -18.946], [-1.33, 8.299, -18.938], [0.557, 3.864, -18.878], [-0.697, 10.941, -18.842], [1.171, 6.513, -18.794], [-2.875, 7.796, -16.676], [0.239, 8.729, -16.773], [-3.515, 5.246, -16.565], [-1.042, 3.492, -16.568], [2.749, 6.97, -16.467], [2.032, 4.291, -16.438], [-0.404, 6.127, -16.432], [-1.24, 8.248, -14.581], [1.739, 8.928, -14.498], [0.172, 1.574, -14.292], [-0.632, 11.01, -14.214], [-2.24, 5.718, -14.192], [0.276, 4.439, -14.143], [-0.01, 6.145, -12.08], [2.162, 7.763, -12.072], [-2.156, 7.814, -12.007], [0.019, 12.369, -11.948], [0.006, 4.649, -9.852], [2.211, 9.269, -9.858], [0.022, 10.815, -9.805], [2.188, 3.132, -9.768], [2.186, 7.738, -7.66], [0.017, 6.167, -7.652], [-2.17, 7.714, -7.64], [4.369, 6.194, -7.632], [-2.185, 9.27, -5.463], [-2.185, 3.09, -5.463], [0.0, 10.816, -5.463], [0.0, 4.635, -5.463], [0.0, 0.0, -3.278], [0.0, 6.18, -3.278], [-2.185, 7.725, -3.278], [2.185, 7.725, -3.278], [-2.185, 9.27, -1.092], [-2.185, 3.09, -1.092], [0.0, 10.816, -1.092], [0.0, 4.635, -1.092], [0.0, 0.0, 1.092], [0.0, 6.18, 1.092], [-2.185, 7.725, 1.092], [2.185, 7.725, 1.092], [2.185, 3.09, 3.278], [-2.185, 3.09, 3.278], [0.0, 10.816, 3.278], [0.0, 4.635, 3.278], [0.0, 0.0, 5.463], [0.0, 6.18, 5.463], [-2.185, 7.725, 5.463], [2.185, 7.725, 5.463], [2.21, 3.13, 7.604], [-0.02, 4.561, 7.581], [2.103, 9.294, 7.64], [-0.029, 10.918, 7.721], [0.064, 6.107, 9.716], [-2.011, 7.729, 9.779], [-0.019, 0.201, 9.926], [2.096, 7.852, 9.889], [0.029, 4.652, 11.967], [-2.526, 5.942, 12.094], [-0.787, 11.01, 12.1], [1.56, 9.127, 12.266], [-0.064, 1.861, 12.388], [-1.464, 8.364, 12.444], [1.822, 4.475, 14.294], [-0.634, 6.289, 14.309], [-1.229, 3.605, 14.402], [2.471, 7.14, 14.39], [-3.744, 5.393, 14.5], [0.037, 8.94, 14.57], [-3.06, 7.946, 14.658], [0.976, 6.693, 16.688], [0.345, 4.04, 16.777], [3.468, 4.95, 16.73], [1.597, 9.374, 16.781], [-0.34, 1.417, 16.82], [-2.108, 5.833, 16.836], [-1.513, 8.486, 16.826], [1.896, 4.526, 19.08], [2.542, 7.143, 19.098], [-1.222, 3.626, 19.096], [-0.573, 6.26, 19.089], [0.031, 8.94, 19.086], [-3.698, 5.396, 19.11], [1.302, 1.858, 19.14], [3.454, 4.958, 21.436], [-0.271, 1.428, 21.435], [0.343, 4.065, 21.426], [0.952, 6.716, 21.412], [1.602, 9.355, 21.423], [-2.183, 5.85, 21.45], [-1.508, 8.46, 21.435]]}}, {"contact_face": "(100)", "contact_strains_percent": [-0.8, -6.4], "area_angstrom2": 81.0, "formula": "Al42Nb60Sb43", "electron_barrier_eV": 0.83, "hole_barrier_eV": 0.74, "interface_energy_J_per_m2": 0.52, "k_mesh": [4, 2, 1], "largest_force_eV_per_angstrom": 0.113, "relaxation_settled": true, "thickest_mixed_layer_angstrom": 0.2, "contact_atoms": 60, "contact_atoms_over_3.6_angstrom_from_the_semiconductors": 33, "structure_from_the_learned_potential": {"lattice_angstrom": [[0.0, 6.18, 0.0], [-13.11, 0.0, 0.0], [6.222, 2.628, 43.005]], "species": ["Nb", "Nb", "Nb", "Nb", "Nb", "Nb", "Nb", "Nb", "Al", "Al", "Al", "Nb", "Nb", "Nb", "Sb", "Sb", "Sb", "Sb", "Sb", "Sb", "Al", "Al", "Al", "Al", "Al", "Sb", "Sb", "Sb", "Al", "Sb", "Sb", "Sb", "Al", "Al", "Al", "Al", "Al", "Al", "Sb", "Sb", "Sb", "Al", "Al", "Al", "Sb", "Sb", "Sb", "Al", "Al", "Al", "Sb", "Sb", "Sb", "Al", "Al", "Al", "Sb", "Sb", "Sb", "Al", "Al", "Al", "Sb", "Sb", "Sb", "Al", "Al", "Al", "Sb", "Sb", "Sb", "Al", "Sb", "Sb", "Al", "Al", "Sb", "Sb", "Al", "Al", "Sb", "Sb", "Al", "Al", "Al", "Al", "Sb", "Sb", "Sb", "Sb", "Sb", "Sb", "Nb", "Al", "Al", "Sb", "Al", "Nb", "Nb", "Nb", "Nb", "Nb", "Nb", "Nb", "Nb", "Nb", "Nb", "Nb", "Nb", "Nb", "Nb", "Nb", "Nb", "Nb", "Nb", "Nb", "Nb", "Nb", "Nb", "Nb", "Nb", "Nb", "Nb", "Nb", "Nb", "Nb", "Nb", "Nb", "Nb", "Nb", "Nb", "Nb", "Nb", "Nb", "Nb", "Nb", "Nb", "Nb", "Nb", "Nb", "Nb", "Nb", "Nb", "Nb", "Nb"], "cartesian_positions_angstrom": [[-9.973, 0.88, -16.457], [-10.008, 3.983, -16.442], [-3.538, 0.905, -16.408], [-3.5, 3.954, -16.399], [-6.79, 0.774, -16.312], [-6.796, 3.978, -16.304], [-0.208, 0.929, -16.247], [-0.208, 4.02, -16.233], [-11.43, 2.439, -14.767], [-5.248, 2.389, -14.734], [-2.066, 2.432, -14.678], [-11.556, 5.702, -14.649], [-8.318, 2.314, -14.66], [-1.923, 5.674, -14.612], [-4.933, 5.421, -14.477], [-8.56, 5.406, -14.467], [-0.149, 3.939, -13.241], [-10.797, 1.568, -12.142], [-6.488, 1.849, -12.12], [-2.274, 1.46, -12.06], [-13.087, 0.099, -11.93], [-4.518, 0.007, -11.917], [-8.565, 0.124, -11.935], [-10.938, 3.097, -9.886], [-2.162, 3.085, -9.864], [-8.731, 4.644, -9.843], [-4.375, 4.608, -9.792], [0.014, 4.659, -9.777], [-6.561, 3.115, -9.792], [-10.914, 1.563, -7.68], [-2.177, 1.556, -7.665], [-6.56, 1.526, -7.653], [-8.754, 6.177, -7.641], [-4.356, 6.194, -7.629], [0.009, 0.021, -7.604], [-10.925, 3.09, -5.463], [-6.555, 3.09, -5.463], [-2.185, 3.09, -5.463], [-13.11, 4.635, -5.463], [-8.74, 4.635, -5.463], [-4.37, 4.635, -5.463], [-8.74, 0.0, -3.278], [-4.37, 0.0, -3.278], [-13.11, 0.0, -3.278], [-10.925, 1.545, -3.278], [-6.555, 1.545, -3.278], [-2.185, 1.545, -3.278], [-6.555, 3.09, -1.092], [-2.185, 3.09, -1.092], [-10.925, 3.09, -1.092], [-8.74, 4.635, -1.092], [-4.37, 4.635, -1.092], [0.0, 4.635, -1.092], [-4.37, 0.0, 1.092], [-13.11, 0.0, 1.092], [-8.74, 0.0, 1.092], [-6.555, 1.545, 1.092], [-2.185, 1.545, 1.092], [-10.925, 1.545, 1.092], [-2.185, 3.09, 3.278], [-10.925, 3.09, 3.278], [-6.555, 3.09, 3.278], [-4.37, 4.635, 3.278], [0.0, 4.635, 3.278], [-8.74, 4.635, 3.278], [-13.11, 0.0, 5.463], [-8.74, 0.0, 5.463], [-4.37, 0.0, 5.463], [-2.185, 1.545, 5.463], [-10.925, 1.545, 5.463], [-6.555, 1.545, 5.463], [-2.19, 3.124, 7.602], [-13.103, 4.628, 7.65], [-4.383, 4.629, 7.651], [-10.913, 3.084, 7.649], [-6.574, 3.082, 7.651], [-8.742, 4.642, 7.664], [-2.192, 1.572, 9.771], [-0.02, 0.036, 9.795], [-4.368, 0.036, 9.796], [-10.926, 1.498, 9.824], [-6.568, 1.502, 9.83], [-8.747, 6.12, 9.898], [-2.194, 3.17, 11.894], [-11.074, 3.052, 11.984], [-6.422, 3.054, 11.993], [-8.748, 4.482, 12.02], [-0.046, 4.785, 12.041], [-4.338, 4.788, 12.045], [-2.195, 1.908, 14.276], [-11.958, 1.946, 14.39], [-5.543, 1.946, 14.398], [-2.196, 5.015, 14.533], [-8.757, 5.092, 14.667], [-12.188, 5.049, 14.66], [-8.752, 1.928, 14.668], [-5.315, 5.051, 14.665], [-0.613, 3.45, 16.268], [-3.774, 3.454, 16.268], [-0.615, 0.455, 16.279], [-3.777, 0.457, 16.28], [-10.455, 3.547, 16.323], [-7.053, 3.552, 16.321], [-10.478, 0.365, 16.323], [-7.031, 0.364, 16.324], [-2.192, 5.045, 17.993], [-8.748, 1.957, 17.994], [-5.442, 5.05, 18.05], [-12.055, 5.047, 18.052], [-5.452, 1.962, 18.055], [-12.046, 1.958, 18.056], [-8.749, 5.053, 18.051], [-2.193, 1.953, 18.099], [-10.375, 3.502, 19.73], [-7.113, 3.507, 19.732], [-3.833, 3.51, 19.735], [-0.548, 3.505, 19.735], [-10.376, 0.416, 19.731], [-7.113, 0.42, 19.734], [-3.832, 0.407, 19.735], [-0.549, 0.403, 19.735], [-12.004, 1.955, 21.466], [-8.735, 1.966, 21.469], [-5.48, 1.966, 21.47], [-2.186, 1.955, 21.462], [-12.017, 5.045, 21.468], [-8.738, 5.056, 21.472], [-5.469, 5.056, 21.475], [-2.185, 5.044, 21.462], [-0.539, 0.395, 23.194], [-10.365, 0.42, 23.192], [-7.104, 0.438, 23.225], [-3.834, 0.416, 23.181], [-0.538, 3.5, 23.192], [-10.368, 3.508, 23.196], [-7.103, 3.514, 23.228], [-3.831, 3.513, 23.179], [-2.18, 5.038, 24.918], [-12.012, 5.043, 24.899], [-8.712, 5.075, 24.905], [-5.491, 5.082, 24.907], [-2.164, 1.938, 24.81], [-12.034, 1.943, 24.858], [-8.735, 1.981, 24.956], [-5.45, 1.985, 24.95]]}, "structure_relaxed_in_r2scan": {"lattice_angstrom": [[0.0, 6.18, 0.0], [-13.11, 0.0, 0.0], [6.226, 2.659, 42.916]], "species": ["Nb", "Nb", "Nb", "Nb", "Nb", "Nb", "Nb", "Nb", "Al", "Al", "Al", "Nb", "Nb", "Nb", "Sb", "Sb", "Sb", "Sb", "Sb", "Sb", "Al", "Al", "Al", "Al", "Al", "Sb", "Sb", "Sb", "Al", "Sb", "Sb", "Sb", "Al", "Al", "Al", "Al", "Al", "Al", "Sb", "Sb", "Sb", "Al", "Al", "Al", "Sb", "Sb", "Sb", "Al", "Al", "Al", "Sb", "Sb", "Sb", "Al", "Al", "Al", "Sb", "Sb", "Sb", "Al", "Al", "Al", "Sb", "Sb", "Sb", "Al", "Al", "Al", "Sb", "Sb", "Sb", "Al", "Sb", "Sb", "Al", "Al", "Sb", "Sb", "Al", "Al", "Sb", "Sb", "Al", "Al", "Al", "Al", "Sb", "Sb", "Sb", "Sb", "Sb", "Sb", "Nb", "Al", "Al", "Sb", "Al", "Nb", "Nb", "Nb", "Nb", "Nb", "Nb", "Nb", "Nb", "Nb", "Nb", "Nb", "Nb", "Nb", "Nb", "Nb", "Nb", "Nb", "Nb", "Nb", "Nb", "Nb", "Nb", "Nb", "Nb", "Nb", "Nb", "Nb", "Nb", "Nb", "Nb", "Nb", "Nb", "Nb", "Nb", "Nb", "Nb", "Nb", "Nb", "Nb", "Nb", "Nb", "Nb", "Nb", "Nb", "Nb", "Nb", "Nb", "Nb"], "cartesian_positions_angstrom": [[-9.964, 0.86, -16.442], [-10.009, 3.959, -16.442], [-3.558, 0.908, -16.402], [-3.488, 3.945, -16.414], [-6.785, 0.74, -16.285], [-6.821, 3.949, -16.295], [-0.212, 0.908, -16.21], [-0.224, 4.036, -16.183], [-11.421, 2.426, -14.74], [-5.244, 2.4, -14.743], [-2.121, 2.43, -14.633], [-11.548, 5.65, -14.653], [-8.349, 2.289, -14.603], [-1.922, 5.65, -14.595], [-4.936, 5.391, -14.479], [-8.559, 5.371, -14.439], [-0.148, 3.882, -13.235], [-10.735, 1.575, -12.131], [-6.508, 1.863, -12.12], [-2.29, 1.455, -12.042], [-13.071, 0.121, -12.065], [-4.55, 0.012, -11.937], [-8.545, 0.088, -11.919], [-10.945, 3.115, -9.894], [-2.151, 3.101, -9.874], [-8.726, 4.64, -9.819], [-4.369, 4.619, -9.805], [0.011, 4.706, -9.839], [-6.551, 3.118, -9.781], [-10.923, 1.577, -7.68], [-2.173, 1.571, -7.666], [-6.553, 1.526, -7.641], [-8.756, 6.191, -7.64], [-4.346, 6.192, -7.641], [0.009, 0.018, -7.626], [-10.925, 3.09, -5.463], [-6.555, 3.09, -5.463], [-2.185, 3.09, -5.463], [-13.11, 4.635, -5.463], [-8.74, 4.635, -5.463], [-4.37, 4.635, -5.463], [-8.74, 0.0, -3.278], [-4.37, 0.0, -3.278], [-13.11, 0.0, -3.278], [-10.925, 1.545, -3.278], [-6.555, 1.545, -3.278], [-2.185, 1.545, -3.278], [-6.555, 3.09, -1.092], [-2.185, 3.09, -1.092], [-10.925, 3.09, -1.092], [-8.74, 4.635, -1.092], [-4.37, 4.635, -1.092], [0.0, 4.635, -1.092], [-4.37, 0.0, 1.092], [-13.11, 0.0, 1.092], [-8.74, 0.0, 1.092], [-6.555, 1.545, 1.092], [-2.185, 1.545, 1.092], [-10.925, 1.545, 1.092], [-2.185, 3.09, 3.278], [-10.925, 3.09, 3.278], [-6.555, 3.09, 3.278], [-4.37, 4.635, 3.278], [0.0, 4.635, 3.278], [-8.74, 4.635, 3.278], [-13.11, 0.0, 5.463], [-8.74, 0.0, 5.463], [-4.37, 0.0, 5.463], [-2.185, 1.545, 5.463], [-10.925, 1.545, 5.463], [-6.555, 1.545, 5.463], [-2.188, 3.121, 7.617], [-13.108, 4.639, 7.652], [-4.378, 4.64, 7.654], [-10.916, 3.089, 7.66], [-6.568, 3.089, 7.661], [-8.742, 4.65, 7.666], [-2.189, 1.591, 9.799], [-0.015, 0.04, 9.816], [-4.361, 0.039, 9.82], [-10.925, 1.516, 9.836], [-6.56, 1.517, 9.838], [-8.742, 6.136, 9.911], [-2.191, 3.176, 11.927], [-11.067, 3.059, 12.002], [-6.42, 3.056, 12.009], [-8.744, 4.497, 12.031], [-0.044, 4.796, 12.068], [-4.337, 4.8, 12.078], [-2.193, 1.909, 14.316], [-11.918, 1.956, 14.411], [-5.572, 1.968, 14.43], [-2.191, 5.006, 14.491], [-8.74, 5.107, 14.66], [-12.172, 5.061, 14.68], [-8.744, 1.875, 14.602], [-5.326, 5.074, 14.693], [-0.598, 3.444, 16.263], [-3.774, 3.458, 16.272], [-0.606, 0.471, 16.287], [-3.767, 0.473, 16.293], [-10.435, 3.549, 16.358], [-7.06, 3.563, 16.366], [-10.485, 0.354, 16.387], [-7.015, 0.367, 16.399], [-2.184, 5.041, 18.009], [-8.742, 1.957, 17.997], [-5.423, 5.055, 18.035], [-12.06, 5.041, 18.028], [-5.449, 1.97, 18.07], [-12.036, 1.958, 18.064], [-8.745, 5.05, 18.053], [-2.19, 1.958, 18.098], [-10.372, 3.499, 19.707], [-7.108, 3.518, 19.712], [-3.83, 3.511, 19.727], [-0.552, 3.51, 19.713], [-10.371, 0.418, 19.711], [-7.104, 0.432, 19.711], [-3.828, 0.408, 19.731], [-0.552, 0.39, 19.711], [-11.989, 1.945, 21.433], [-8.728, 1.979, 21.481], [-5.489, 1.968, 21.469], [-2.192, 1.948, 21.439], [-12.032, 5.03, 21.458], [-8.746, 5.061, 21.443], [-5.449, 5.064, 21.456], [-2.183, 5.038, 21.435], [-0.541, 0.368, 23.164], [-10.36, 0.409, 23.172], [-7.103, 0.45, 23.192], [-3.837, 0.399, 23.15], [-0.533, 3.479, 23.156], [-10.357, 3.499, 23.192], [-7.105, 3.52, 23.21], [-3.844, 3.51, 23.145], [-2.196, 5.021, 24.844], [-11.998, 5.029, 24.847], [-8.7, 5.083, 24.853], [-5.518, 5.088, 24.848], [-2.17, 1.929, 24.734], [-12.04, 1.93, 24.814], [-8.714, 1.993, 24.901], [-5.45, 1.992, 24.907]]}}], "notes_on_the_results": {"notes": ["in 1 of its 3 cells the two crystals have mixed, so the interface isn't abrupt: the barrier there is that of the mixed layer found, and not of the contact's own crystal and face, and the interface energy includes the heat of that reaction, as far as this thin cell and short search let it go"]}, "run_times": ["structure search with the learned potential PET-MAD, 5 runs (96 to 176 atoms): 427 to 1,036 s each on 16 vCPUs (AMD EPYC).", "r²SCAN relaxation in our DFT code, 3 runs (98 to 176 atoms): 138 to 468 s each on 16 vCPUs (Intel Xeon).", "r²SCAN single point in our DFT code (176 atoms): 405 s on 60 vCPUs (AMD EPYC).", "r²SCAN single point in our DFT code, 2 runs (98 to 145 atoms): 159 to 196 s each on 16 vCPUs (Intel Xeon)."]}